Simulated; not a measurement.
{"formula": "PdAg6Au2", "space_group": "C2/m", "property": "electric field gradients and quadrupole couplings", "method": {"name": "r²SCAN", "program": "our DFT code", "known_error": "These runs use's own PAW data, which differ from the ground state's."}, "notes": ["The gradients are for atoms at rest. Vzz is the tensor's principal value of largest size. A coupling is the size of eQVzz/h, for the isotope's tabulated quadrupole moment Q (Stone, IAEA, INDC(NDS)-0833, 2021). A site's number counts its element's sites in the structure's order.", "Spin–orbit coupling is left out, which can move the gradients at and beside Au. In our tests it moved some heavy elements' by next to nothing, and Bi's in Bi₂Se₃ by over half."], "caution": "Some of these results are doubtful; see the notes after them.", "structure": {"cell": {"a": 7.708, "b": 4.753, "c": 8.477, "beta": 95.8}, "sites": [["Pd", "2a", 0, 0, 0], ["Ag", "4i", 0.0008, 0, 0.3302], ["Ag", "4i", 0.3329, 0, 0.8918], ["Ag", "4i", 0.3335, 0, 0.2189], ["Au", "4i", 0.3331, 0, 0.5571]], "relaxed_in": "r²SCAN", "starting_structure": "a calculated one from the Alexandria database"}, "values": {"sites": {"Pd": {"Vzz_1e21_V_per_m2": -0.63, "asymmetry": 0.02, "isotope": "105Pd", "quadrupole_coupling_size_MHz": 10.0, "highest_NQR_line_MHz": 3.0}, "Ag1": {"Vzz_1e21_V_per_m2": null}, "Ag2": {"Vzz_1e21_V_per_m2": null}, "Ag3": {"Vzz_1e21_V_per_m2": -1.52, "asymmetry": 0.47}, "Au": {"Vzz_1e21_V_per_m2": 3.08, "asymmetry": 0.29, "Vzz_axis": "towards a neighbouring Ag", "isotope": "197Au", "quadrupole_coupling_size_MHz": 40.8, "highest_NQR_line_MHz": 20.7}}}, "ground_state": {"method": "r²SCAN", "program": "our DFT code", "energy_above_hull_meV_per_atom": 45, "magnetic_order": "none"}, "notes_on_the_results": {"notes": ["In 10²¹ V/m², Vzz comes out as −0.52 (asymmetry 0.44) at Ag1 and −0.08 (asymmetry 0.58) at Ag2. That isn't given as a value, since it changes much with the k-points.", "At Au, a coarser mesh of k-points changes the gradient by 12%.", "By Löwdin's projections in our DFT code, Au's d orbitals hold 9.80 electrons, and dxy + dx²−y² − (dxz + dyz)/2 − dz² is −0.01, with z along the axis of Vzz. These counts move charge from anions to cations, so they compare only between sites with like neighbours, and to about 0.03 electron. A positive imbalance makes Vzz more positive, but uneven p orbitals, which aren't counted, often outweigh it.", "The gradient at Pd is what is left of large parts that cancel. In our repeats of gradients over 0.3 × 10²¹ V/m² that passed our other checks, our DFT code's and VASP's sizes differed by over a quarter at 3 of 36 sites of Pd.", "The gradient at Au is less sure than the known error says. Those of linear gold(I) were 11 to 38% too small, and those of square-planar gold(III) up to 1.9 mm/s off, most of all where the measured one is near zero.", "At Pd and Ag3, a coarser mesh of k-points may change the gradient by up to a quarter, or by 0.04 × 10²¹ V/m² where it is small."]}, "run_times": {"this_property": ["Our DFT code, r²SCAN single point with electric field gradients (9 atoms, 2,592 k-points): 1.7 min on 16 vCPUs (Intel Xeon).", "Our DFT code, r²SCAN single point with electric field gradients on a coarser k-mesh as a check (9 atoms, 1,296 k-points): 27 s on 16 vCPUs (Intel Xeon).", "Our DFT code, r²SCAN single point (9 atoms, 540 k-points): 28 s on 16 vCPUs (Intel Xeon).", "Together these used 42 vCPU-minutes."]}}